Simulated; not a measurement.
{"formula": "V3AsN", "space_group": "Cmcm", "property": "optical response and colour of a metal", "method": {"name": "r²SCAN", "program": "dft", "known_error": "In our tests on 21 metals, its reflectance near 633 nm missed the measured one by 4 percentage points in the median, but by 19 to 28 in copper, TiN and AuAl₂, and in an earlier test by 38 in VN."}, "notes": ["The spectrum is that of independent particles, without local fields or spin–orbit coupling. The free electrons' damping isn't calculated, but taken as 0.1 eV. The transitions between bands are smeared by 0.1 eV, and their lifetimes, which would smooth peaks and dips, are left out.", "A reflectance is a flat surface's at normal incidence, and the colour is that of its mirror reflection in daylight. They and ε are means over polarisations. The film is free-standing and has that mean ε, and the sunlight is AM1.5G. The sphere is far smaller than the wavelength, and a value for a range is a mean over photon energy.", "These are the figures of the magnetic order that is given, and can change much with that order. The plasma energy and colour can be far off if the moments are false.", "The lowest plasmon is taken as the first energy at which ε₁ rises through zero with an ε₂ under 2, or under 5 if that zero is sharp. The strongest peak of energy loss can lie far higher. Over 8 eV ε₁ often grazes zero, so the plasmon can be many eV wide, and another zero could have counted. Its energy hasn't been tested against measurement.", "The remaining notes are on the crystal's structure and ground state.", "r²SCAN can give a metal moments that are too large, or that the real one lacks, and can choose the wrong order."], "values": {"unscreened_plasma_energy_of_free_electrons_eV": 3.06, "least_unscreened_plasma_energy_over_polarisations_eV": 2.91, "polarisation_of_plasmon_and_onset": "none, as they are those of the mean ε", "lowest_plasmon_eV": 20.84, "interband_onset_eV": null, "reflectance_percent": {"450 nm": 52, "550 nm": 55, "633 nm": 56, "650 nm": 55}, "permittivity_at_633_nm": {"ε1": 2.4, "ε2": 24}, "interband_ε2": {"0.5 eV": 77, "0.75 eV": 50, "1 eV": 39, "1.25 eV": 31, "1.5 eV": 29, "2 eV": 24, "3 eV": 15, "5 eV": 10}, "colour_CIELAB": {"L*": 79, "a*": -1, "b*": 3, "C*": 3}, "sunlight_absorbed_by_an_opaque_piece_percent": 42, "daylight_through_a_10_nm_film_percent": 20, "width_of_hyperbolic_range_eV": 0.0, "absorption_of_a_small_sphere_in_water_um2_per_um3": {"400 to 700 nm": 14, "700 to 1350 nm": 4.6}, "mean_interband_ε2_from_800_to_2500_nm": 42}, "structure": {"cell": {"a": 3.239, "b": 9.996, "c": 7.494}, "sites": [["V", "4c", 0, 0.0435, 0.25], ["V", "8f", 0, 0.3799, 0.0519], ["As", "4c", 0, 0.7412, 0.25], ["N", "4a", 0, 0, 0]], "relaxed_in": "r²SCAN", "starting_structure": "a calculated one from the Materials Project"}, "ground_state": {"method": "r²SCAN", "program": "dft", "energy_above_hull_meV_per_atom": 61, "magnetic_order": "antiferromagnetic"}, "notes_on_the_results": {"notes": ["The free electrons' plasma energy is 3.06 eV (3.1 along a, 3.2 along b and 2.9 along c). The mean ε₁ first rises through zero at 0.89 eV, but with an ε₂ of 44 that is too damped to count as a plasmon. The lowest zero that is sharp, or has little loss, is the plasmon at 20.84 eV.", "The mean ε₂ of the transitions between bands is already over 1 at 0.3 eV, the lowest energy that is looked at, so no onset is given. A clear window, in which it stays under 1 just above the plasmon, is looked for only where the plasmon lies under 5 eV.", "At 633 nm, by axis, ε is −2.7 + 19i along a, 9.4 + 23i along b and 0.42 + 30i along c. Depending on the polarisation, it reflects 56% along a, 51% along b and 60% along c, a contrast of 8 points by the unrounded values.", "The absorption of a small sphere of it in water has no strong, clear peak between 0.5 and 5 eV, but rises to 45 μm² per μm³ by 5 eV. The sphere's plasmon needs ε₁ near −3.5 and a small ε₂.", "From 4.51 eV to 5.63 eV, ε₁ is negative for one polarisation and positive for another, and that is the widest of several such stretches. But to count as hyperbolic it has to be larger in size than ε₂ in both, and no such range is 0.05 eV wide. Within that stretch it comes nearest at 5.13 eV, where ε is 1.2 + 9.7i along a, −2.4 + 12i along b and 2.3 + 11i along c."]}, "run_times": {"this_property": ["r²SCAN single point with independent-particle optics (10 atoms, 750 k-points, 70 empty bands, spin-polarised): 22 min on 16 vCPUs (AMD EPYC)."]}}